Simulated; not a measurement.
{"formula": "ZrTaN", "space_group": "P4/nmm", "property": "Bader charges", "method": {"name": "r²SCAN, with Bader's analysis of the density", "program": "our DFT code", "known_error": "In our tests on over 100 crystals, our DFT code's and VASP's mean charges of an element differed by 0.01 e in the median, and by about 0.3 e at most, in perchlorates, where our DFT code's match a calculation with all the electrons."}, "notes": ["A Bader charge is not an oxidation state: in a salt it's usually smaller, and in an alloy it also counts how the atoms share the space.", "Our own script averages the atoms' charges, and gives any maximum of the density on a bond between two like atoms of a non-metal or metalloid to those atoms.", "Electrons between the atoms, as in an electride, count as an atom's unless the density has a maximum there.", "The values leave out spin–orbit coupling."], "values": {"mean_charges_e": {"Zr": 1.83, "Ta": 0.1, "N": -1.93}, "mean_basin_volumes_Å3": {"Zr": 12.5, "Ta": 18.4, "N": 12.5}}, "structure": {"origin_choice": 2, "cell": {"a": 3.34, "c": 7.779}, "sites": [["Zr", "2c", 0.25, 0.25, 0.1442], ["Ta", "2c", 0.25, 0.25, 0.5878], ["N", "2c", 0.25, 0.25, 0.859]], "relaxed_in": "r²SCAN", "starting_structure": "a calculated one from the Alexandria database"}, "ground_state": {"method": "r²SCAN", "program": "our DFT code", "energy_above_hull_meV_per_atom": 33, "magnetic_order": "none"}, "run_times": {"this_property": ["Our DFT code, r²SCAN single point with Bader charges (6 atoms, 968 k-points): 13 s on 4 vCPUs (AMD EPYC)."]}}